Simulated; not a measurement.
{"formula": "CuSn", "space_group": "P6_3/mmc", "property": "surface energy and work function", "of": {"face": "(0 0 0 1)", "termination": "half a plane of Cu, with Sn at 1.26 Å beneath it as cut"}, "method": {"name": "r²SCAN on a slab", "program": "dft", "known_error": "In our r²SCAN tests, work functions were 0.2 eV too low on average and up to 0.7 (37 faces of 16 crystals), and five elements' mean surface energies within 21% of measurement; compounds' are untested."}, "notes": ["The surface stress is rough: in our test on one face of a metal, it went from 0.8 to 1.9 N/m with the mesh and the thickness.", "The cut leaves half of one plane on each side, and a face that ends in a whole plane can have very different values.", "The cut breaks 20.3 Cu–Sn (2.70 Å) and 6.8 Cu–Cu (2.51 Å) bonds per nm², for the two new faces together.", "The slab is bare and stoichiometric. A learned potential (PET-OMat) chose its cut and starting positions, from which r²SCAN relaxed it. A reconstruction may have been missed, and no other thickness was tried.", "The values leave out spin–orbit coupling.", "The remaining notes are on the crystal's structure and ground state.", "r²SCAN puts grey tin, the reference for Sn, about 0.1 eV per atom too far below white tin, the metal (against the real difference in Mehl et al., arXiv:2010.07168). So a metal's formation energy can be about 0.1 eV too high for each Sn atom, as our fit to measured intermetallics also finds, with a wide scatter. That changes its energy above the hull only where elemental Sn is a competing phase."], "values": {"surface_energy_J_per_m2": 1.12, "work_function_eV": 4.34, "tensile_surface_stress_averaged_over_directions_N_per_m": 1.5, "outer_atoms_move_out_from_slab_middle_A": {"Cu": -0.22}}, "structure": {"cell": {"a": 4.135, "c": 5.021}, "sites": [["Cu", "2a", 0, 0, 0], ["Sn", "2c", "1/3", "2/3", 0.25]], "relaxed_in": "r²SCAN", "starting_structure": "a calculated one from the Materials Project", "slab": {"atoms": 24, "thickness_A": 15.1, "surface_cell": {"a": 4.13, "b": 7.16, "gamma": 90.0}}}, "ground_state": {"method": "r²SCAN", "program": "dft", "energy_above_hull_meV_per_atom": 11, "magnetic_order": "none"}, "notes_on_the_results": {"notes": ["Another cut of this face gives 1.17 J/m², as the mean of its two sides."]}, "run_times": {"this_property": ["The learned potential PET-OMat, first guess at the structure, which DFT may not use (4 atoms): 10 s on 4 vCPUs (AMD EPYC).", "The learned potential PET-OMat, screening and relaxations of candidate slabs, 4 runs (at most 112 atoms): from 19 s (1 face) to 1.7 min (13 faces) on 16 vCPUs, summing to 2.8 min.", "r²SCAN relaxation in a fixed cell, 5 runs (cell with vacuum): from 44 s (12 atoms, 81 k-points, 5 steps) to 17 min (40 atoms, 30 k-points, 5 steps) on 16 vCPUs, summing to 27 min.", "r²SCAN single point, 6 runs: from 12 s (8 atoms, 1,456 k-points) to 3.5 min (20 atoms, 196 k-points, cell with vacuum) on 16 vCPUs, summing to 8.2 min.", "r²SCAN single point, 4 runs: from 5 s (4 atoms, 2,548 k-points) to 62 s (4 atoms, 4,508 k-points) on 4 vCPUs (AMD EPYC), summing to 2.1 min.", "Together these used 10 vCPU-hours.", "These runs were for 5 cuts of its faces together."]}}